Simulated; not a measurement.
{"property": "formation energy and charge levels of a defect in a 2D semiconductor or insulator", "host": "monolayer GaSe (GaSe type)", "formula": "GaSe", "defect": "Sn on a site of Se", "symbol": "Sn_Se", "series": ["Atoms on a site of Se, in monolayer GaSe, with what is put in changing", "Monolayers with Sn on the site of an anion, with the host changing"], "method": "Plane-wave PAW DFT in our DFT code, on a free-standing monolayer that repeats only in its plane, with no symmetry and no vibrations. r²SCAN+rVV10 made 88 rough relaxations in a cell of 48 sites at one k-point, from different sites, remade bonds, random moves and net spins, and from the lowest neutral shapes among 120 relaxations in a learned potential. The search had no starts from the learned potential PET-MAD. In 3,051 other cases its starts gave a neutral form over 0.1 eV (4% of a typical gap) below the other first starts' in 1.0%, and such a form of another defect in 2.4%. That test covered only neutral states. r²SCAN+rVV10 relaxed the lowest few at each charge in the main cell of 144 sites at Γ, and HSE06, which has no dispersion here, relaxed the lowest few of those, and each charge's shape at the next. r²SCAN+rVV10 also tried HSE06's lowest. rev-vdW-DF2 relaxed only r²SCAN+rVV10's lowest, or failing that HSE06's. Each of these three functionals has its own lattice, which is held. Forces were brought under 0.025 eV/Å. The charges from −2 to +2 were tried. The screened hybrid is a single point on HSE06's structure. It is r²SCAN with a share of exact exchange that follows the sheet's calculated screening, from 13% at short range to 100% at long range. Spin–orbit coupling is only in the values that name it, which are single points with any moment along the normal. Each listed charge's lowest state in the main cell was tested by our DFT code's search for lower electronic states. A charged cell is corrected to a lone defect by our own form of the dielectric-slab correction (after Komsa and others, Phys. Rev. X 4, 031044), with r²SCAN+rVV10's static polarisabilities and the far atoms' potentials.", "lab_check_and_known_error": "This kind missed its lab check for levels, sites and ionisation energies, and passed it for the type of doping. The levels were measured by tunnelling in Mo and W dichalcogenides on substrates, while these sheets are free, and are themselves uncertain by 0.1 to 0.35 eV. With spin–orbit shifts added, HSE06's one-electron levels missed 21 measured depths by 0.30 eV on average (14% of the gap, against a mark of 10%), mostly by being shallower, and ordered 87% of clearly different pairs rightly. Its charge transition levels missed 12 by 0.29 eV (15%), the screened hybrid's by 0.27 (14%), and both ordered only 55% rightly. HSE06 had the measured type of doping in 24 of 26 cases, and the site, shape or spin in 10 of 14, some of them measured on thicker crystals, and two hosts' ionisation energies missed by 3% on average. Before doubtful measurements were set aside those were 25 of 29, 10 of 15 and, for three hosts, 6%. No formation energy was checked against a measurement. In r²SCAN+rVV10, and mostly in Mo and W dichalcogenides, a cell about twice as large moved formation energies and levels by 0.02 eV on average (under 1% of the mean energy or gap), though a shallow carrier's can move by 0.2. In that functional VASP repeated 49 formation energies to 0.02 eV on average (0.7% of their mean size), and 99 levels to under 0.01 eV (0.3% of the gap). In 59 cases from across this kind, a search with three times the starts found an HSE06 state that was over 0.1 eV lower (4% of a typical gap) at 10 of 195 charges, by up to 0.85 eV, though at none in a Mo or W dichalcogenide.", "definitions": "A defect counts as named while its guests stay near their sites and no other atom leaves its own by most of a bond. Other defects of the same atoms, such as swaps, weren't searched in full. Charge transition levels are thermodynamic, between the lowest shapes and spins found at each charge, and include the weakly screened energy of charging a sheet in vacuum. Of the band gaps, only the screened hybrid's and G₀W₀'s have that energy too, so a level just beyond another method's edge (a negative depth) can be inside a free sheet's gap. The screened hybrid's depths can be a few tenths of an eV too large, as its gap is mostly wider than G₀W₀'s and lacks spin–orbit coupling. A substrate or a dielectric would narrow the gap, and make donors and acceptors shallower. A carrier spreads over the cell if its mean weight on the outer half of the atoms is over 60% of that on all. A charge that is only such a carrier isn't counted, and a method that doesn't hold a charge has no value for its levels. A defect that is positive at mid-gap acts as a donor, and one that is negative as an acceptor, while a neutral one may still be a deep trap. There two charges are given where a level lies within 0.1 eV, and a neutral defect's spread carrier counts as given up. The screening length is 2π times the in-plane polarisability. One-electron levels are Kohn–Sham eigenvalues above that method's valence band, aligned by the far atoms with no charge correction. They're among the ten bands on either side of the last filled one, less those that spread over the cell. Without spin or spin–orbit coupling each holds two electrons. HSE06's solid reservoirs have r²SCAN+rVV10's cells, which are scaled to its own minimum unless they hold layers, chains or molecules. In a limit that is rich in one of the host's elements, the monolayer sets the other's, and no further compound is considered. A method in which the monolayer is unstable against its elements has no such limits. Heights count from the bent sheet, and nearest atoms are in Å from the defect's middle, with z along the normal. Moments are Hirshfeld's. A small v is a vacancy.", "notes": [], "host_values": {"lattice_constants_Å": {"HSE06": [3.776], "r²SCAN+rVV10": [3.751], "rev-vdW-DF2": [3.793]}, "bonds_in_HSE06_Å": {"Ga–Ga": [2.46], "Ga–Se": [2.47]}, "band_gap_eV": {"HSE06": 2.85, "screened hybrid": 3.74, "r²SCAN+rVV10": 2.59, "rev-vdW-DF2": 1.86, "r²SCAN+rVV10 with spin–orbit coupling": 2.57, "G₀W₀ from r²SCAN, on HSE06's structure": 3.68}, "valence_band_from_the_vacuum_eV": {"HSE06": -6.31, "screened hybrid": -6.79, "r²SCAN+rVV10": -6.08, "rev-vdW-DF2": -6.02, "r²SCAN+rVV10 with spin–orbit coupling": -6.06}, "static_screening_length_in_r²SCAN+rVV10_Å": 37.5, "carriers_trapped_by_the_perfect_sheet": {"about": "In the same cells and methods, the sheet with no defect was searched for a pair of holes or of electrons that traps itself, from joined atoms and broken bonds, and in HSE06 for a single carrier, from a few distortions. A positive depth means that they are lower trapped than in the band, and a negative one that the state is metastable. No barrier to trapping was calculated, and none of this was checked against a measurement.", "states": [{"carriers": "two electrons", "structure_in_HSE06": "One Ga lies 0.44 Å inwards and 0.91 Å sideways from a site of Ga, with 2 Ga at 2.42 and 2.65 Å and 2 Se at 2.49 Å. From it, that site's other neighbours are 1 Se at 3.48 Å. One Ga lies 0.45 Å inwards and 0.92 Å sideways from a site of Ga, with 2 Ga at 2.42 and 2.65 Å and 2 Se at 2.48 and 2.50 Å. From it, that site's other neighbours are 1 Se at 3.50 Å. Those two sites are 4.51 Å apart.", "transition": "(0/-2)", "below_the_conduction_band_eV": {"HSE06": -0.55, "screened hybrid": -0.11, "r²SCAN+rVV10": -0.57}}, {"carriers": "a hole", "structure_in_HSE06": "No bond is made or broken. The largest moment is 0.08 μB, on Se.", "transition": "(+1/0)", "above_the_valence_band_eV": {"HSE06": -0.27, "screened hybrid": 0.17}}, {"carriers": "two holes", "structure_in_HSE06": "Of the host's atoms, these have drawn apart: Ga–Ga from 2.46 to 4.26 Å.", "transition": "(+2/0)", "above_the_valence_band_eV": {"HSE06": -0.57, "screened hybrid": -0.21, "r²SCAN+rVV10": -0.91}}]}, "formation_energy_eV_per_formula_unit": {"HSE06": -1.42, "r²SCAN+rVV10": -1.26, "rev-vdW-DF2": -1.06}}, "formation_energy_when_neutral_eV": {"from α-Sn and solid Se (P3_121)": {"HSE06": 3.13, "r²SCAN+rVV10": 3.22, "rev-vdW-DF2": 2.77}, "on the two limits": "They are lower bounds, since a guest's own compounds with the host's elements may form first, which can raise them by several eV.", "Ga-rich, with Sn from α-Sn": {"HSE06": 1.71, "r²SCAN+rVV10": 1.96, "rev-vdW-DF2": 1.71}, "Se-rich, with Sn from α-Sn": {"HSE06": 3.13, "r²SCAN+rVV10": 3.22, "rev-vdW-DF2": 2.77}}, "charge_with_the_Fermi_level_at_mid_gap": {"HSE06": "0", "screened hybrid": "0", "r²SCAN+rVV10": "0", "rev-vdW-DF2": "0"}, "charges_stable_within_the_gap": {"HSE06": [1, 0, -1, -2], "screened hybrid": [1, 0, -1, -2]}, "charge_transition_levels": [{"transition": "(+2/+1)", "from_the_vacuum_eV": {"HSE06": -6.88, "screened hybrid": -6.95, "r²SCAN+rVV10": -6.84, "rev-vdW-DF2": -6.85, "r²SCAN+rVV10 with spin–orbit coupling": -6.84}, "above_the_valence_band_eV": {"HSE06": -0.57, "screened hybrid": -0.16, "r²SCAN+rVV10": -0.76, "rev-vdW-DF2": -0.83, "r²SCAN+rVV10 with spin–orbit coupling": -0.79}, "below_the_conduction_band_eV": {"HSE06": 3.42, "screened hybrid": 3.9, "r²SCAN+rVV10": 3.35, "rev-vdW-DF2": 2.7, "r²SCAN+rVV10 with spin–orbit coupling": 3.36}, "notes_on_the_results": {"caution": ["In HSE06 and the screened hybrid the perfect sheet's own level for trapped holes is deeper than this one or within 0.2 eV of it, so in this step the defect holds them little better, if at all."]}}, {"transition": "(+1/0)", "from_the_vacuum_eV": {"HSE06": -6.04, "screened hybrid": -6.1, "r²SCAN+rVV10": -5.97, "rev-vdW-DF2": -6.02, "r²SCAN+rVV10 with spin–orbit coupling": -5.96}, "above_the_valence_band_eV": {"HSE06": 0.28, "screened hybrid": 0.7, "r²SCAN+rVV10": 0.11, "rev-vdW-DF2": 0.0, "r²SCAN+rVV10 with spin–orbit coupling": 0.1}, "below_the_conduction_band_eV": {"HSE06": 2.57, "screened hybrid": 3.04, "r²SCAN+rVV10": 2.48, "rev-vdW-DF2": 1.86, "r²SCAN+rVV10 with spin–orbit coupling": 2.47}}, {"transition": "(0/-1)", "from_the_vacuum_eV": {"HSE06": -4.38, "screened hybrid": -4.54, "r²SCAN+rVV10": -4.51, "rev-vdW-DF2": -4.55, "r²SCAN+rVV10 with spin–orbit coupling": -4.51}, "above_the_valence_band_eV": {"HSE06": 1.93, "screened hybrid": 2.25, "r²SCAN+rVV10": 1.58, "rev-vdW-DF2": 1.47, "r²SCAN+rVV10 with spin–orbit coupling": 1.55}, "below_the_conduction_band_eV": {"HSE06": 0.92, "screened hybrid": 1.49, "r²SCAN+rVV10": 1.02, "rev-vdW-DF2": 0.4, "r²SCAN+rVV10 with spin–orbit coupling": 1.02}}, {"transition": "(-1/-2)", "from_the_vacuum_eV": {"HSE06": -3.68, "screened hybrid": -3.64, "r²SCAN+rVV10": -3.69, "rev-vdW-DF2": -4.02, "r²SCAN+rVV10 with spin–orbit coupling": -3.68}, "above_the_valence_band_eV": {"HSE06": 2.63, "screened hybrid": 3.15, "r²SCAN+rVV10": 2.39, "rev-vdW-DF2": 1.99, "r²SCAN+rVV10 with spin–orbit coupling": 2.37}, "below_the_conduction_band_eV": {"HSE06": 0.22, "screened hybrid": 0.59, "r²SCAN+rVV10": 0.2, "rev-vdW-DF2": -0.13, "r²SCAN+rVV10 with spin–orbit coupling": 0.19}}], "agreement_of_the_methods": "HSE06, r²SCAN+rVV10 and rev-vdW-DF2 agree on the sign of the formation energy from the elements, and span 0.45 eV, or 14% of the largest. HSE06, screened hybrid, r²SCAN+rVV10 and rev-vdW-DF2 agree on its charge at mid-gap. From the vacuum, the 4 functionals' (+2/+1) levels span 0.11 eV, or 4% of HSE06's gap. From the vacuum, the 4 functionals' (+1/0) levels span 0.13 eV, or 5% of HSE06's gap. From the vacuum, the 4 functionals' (0/-1) levels span 0.17 eV, or 6% of HSE06's gap. From the vacuum, the 4 functionals' (-1/-2) levels span 0.38 eV, or 13% of HSE06's gap.", "states": [{"charge": 2, "method": "HSE06", "net_spin_μB": 2, "structure": "One Sn lies 1.44 Å inwards from a site of Se, with 3 Ga at 2.70 Å and 1 Se at 2.72 Å.", "largest_moments_μB": ["Sn 0.53", "Ga 0.18", "Ga 0.18", "Ga 0.18", "Ga 0.08", "Ga 0.08", "Ga 0.08"], "Bader_charges_e": ["Sn +0.32"], "one_electron_levels_in_the_gap_eV": {"HSE06": ["2.27: up, empty, 62% on Ga, 36% on Se", "2.69: up, empty, 39% on Se, 32% on Ga, 29% on Sn", "2.76 (×2): up, empty, 58% on Ga, 38% on Se", "0.73 (×2): down, empty, 47% on Ga, 30% on Se, 23% on Sn", "2.39: down, empty, 61% on Ga, 38% on Se"], "r²SCAN+rVV10 with spin–orbit coupling": ["0.31: empty", "0.44: empty", "1.93: empty", "2.03: empty", "2.21: empty", "2.32: empty", "2.39 (×2): empty", "2.44 (×2): empty"]}, "charge_correction_eV": 2.93, "nearest_atoms": ["Sn 0.00 0.00 0.98", "Ga 2.33 1.34 1.20", "Ga 0.00 -2.69 1.20", "Ga -2.34 1.35 1.20", "Se 0.00 0.00 -1.74", "Ga 0.00 -2.53 -1.28", "Ga 2.19 1.26 -1.28", "Ga -2.19 1.27 -1.29"], "next_states_found": [{"higher_by_eV": {"HSE06": 0.07}, "net_spin_μB": 0, "structure": "One Sn lies 1.46 Å inwards and 0.06 Å sideways from a site of Se, with 3 Ga at 2.64 (×2) and 2.71 Å and 1 Se at 2.71 Å."}, {"higher_by_eV": {"HSE06": 0.11}, "net_spin_μB": 0, "structure": "One Sn lies 1.45 Å inwards from a site of Se, with 3 Ga at 2.67 and 2.70 (×2) Å and 1 Se at 2.72 Å. Its moments are opposed (a broken-symmetry state), so this isn't a true gap between multiplets."}]}, {"charge": 1, "method": "HSE06", "net_spin_μB": 1, "structure": "One Sn lies 1.26 Å inwards from a site of Se, with 3 Ga at 2.61 (×2) and 2.68 Å and 1 Se at 2.75 Å.", "largest_moments_μB": ["Sn 0.26", "Ga 0.20", "Ga 0.09", "Se 0.06", "Se 0.06"], "Bader_charges_e": ["Sn +0.20"], "one_electron_levels_in_the_gap_eV": {"HSE06": ["0.08 (×2): up, filled, 44% on Ga, 36% on Se, 20% on Sn", "2.53: up, empty, 61% on Ga, 37% on Se", "0.18: down, filled, 45% on Ga, 34% on Se, 21% on Sn", "0.92: down, empty, 47% on Ga, 30% on Se, 23% on Sn", "2.58: down, empty, 61% on Ga, 37% on Se"], "r²SCAN+rVV10 with spin–orbit coupling": ["0.13 (×2): filled", "0.56: empty", "2.18: empty", "2.22: empty", "2.43: empty", "2.47: empty"]}, "charge_correction_eV": 0.75, "nearest_atoms": ["Sn -0.02 -0.01 1.22", "Ga 0.09 -2.62 1.25", "Ga -2.22 1.38 1.25", "Ga 2.30 1.33 1.32", "Se -0.05 -0.03 -1.53", "Ga 2.08 1.20 -1.17", "Ga 0.02 -2.63 -1.19", "Ga -2.27 1.34 -1.19"], "next_states_found": [{"higher_by_eV": {"HSE06": 0.42}, "net_spin_μB": 3, "structure": "One Sn lies 0.31 Å outwards from a site of Se, with 3 Ga at 2.81 Å."}]}, {"charge": 0, "method": "HSE06", "net_spin_μB": 0, "structure": "One Sn lies 1.07 Å inwards from a site of Se, with 3 Ga at 2.57 Å and 1 Se at 2.78 Å. The sheet bends by 0.2 Å across the cell.", "Bader_charges_e": ["Sn +0.12"], "one_electron_levels_in_the_gap_eV": {"HSE06": ["0.35 (×2): filled, 46% on Ga, 33% on Se, 21% on Sn", "2.74: empty, 59% on Ga, 39% on Se"], "r²SCAN+rVV10 with spin–orbit coupling": ["0.28 (×2): filled", "0.41 (×2): filled", "2.39 (×2): empty"]}, "nearest_atoms": ["Sn 0.00 0.00 1.48", "Ga 0.00 -2.57 1.39", "Ga -2.22 1.28 1.39", "Ga 2.22 1.28 1.40", "Se 0.00 0.00 -1.29", "Ga 2.23 1.29 -1.05", "Ga 0.00 -2.58 -1.05", "Ga -2.23 1.29 -1.06"], "next_states_found": [{"higher_by_eV": {"HSE06": 0.14}, "net_spin_μB": 0, "structure": "One Sn lies 0.47 Å inwards from a site of Se, with 3 Ga at 2.55 Å."}, {"higher_by_eV": {"HSE06": 0.59}, "net_spin_μB": 2, "structure": "One Sn lies 0.22 Å outwards and 0.06 Å sideways from a site of Se, with 3 Ga at 2.62 (×2) and 2.78 Å."}]}, {"charge": -1, "method": "HSE06", "net_spin_μB": 1, "structure": "One Sn lies 0.18 Å outwards from a site of Se, with 3 Ga at 2.57 Å. The sheet bends by 0.1 Å across the cell.", "largest_moments_μB": ["Sn 0.58", "Ga 0.06", "Ga 0.06", "Ga 0.06"], "Bader_charges_e": ["Sn -0.04"], "one_electron_levels_in_the_gap_eV": {"HSE06": ["0.01 (×2): up, filled, 64% on Se, 35% on Ga", "0.54 (×2): up, filled, 43% on Ga, 33% on Se, 24% on Sn", "0.98: up, filled, 42% on Sn, 36% on Ga, 21% on Se", "0.02 (×3): down, filled, 64% on Se, 35% on Ga", "0.68 (×2): down, filled, 44% on Ga, 31% on Se, 25% on Sn", "2.17: down, empty, 44% on Sn, 38% on Ga, 18% on Se"], "r²SCAN+rVV10 with spin–orbit coupling": ["0.02 (×4): filled", "0.47: filled", "0.56: filled", "0.62: filled", "0.73: filled", "0.89: filled", "1.75: empty"]}, "charge_correction_eV": 0.72, "nearest_atoms": ["Sn 0.00 0.00 2.70", "Ga -1.96 1.13 1.48", "Ga 0.00 -2.26 1.48", "Ga 1.96 1.13 1.47", "Se 1.95 3.40 2.48", "Se -1.96 3.40 2.49", "Se 3.92 -0.01 2.49", "Se -1.97 -3.39 2.49", "Se -3.92 -0.01 2.49", "Se 1.97 -3.39 2.49"], "next_states_found": [{"higher_by_eV": {"HSE06": 0.2}, "net_spin_μB": 1, "structure": "One Sn lies 0.79 Å outwards and 0.06 Å sideways from a site of Se, with 3 Ga at 2.67, 2.74 and 2.79 Å. Around a taken site of Se, Ga–Ga has closed from 3.78 to 3.26 Å."}, {"higher_by_eV": {"HSE06": 1.08}, "net_spin_μB": 1, "structure": "One Sn lies 1.08 Å inwards from a site of Se, with 3 Ga at 2.59 Å and 1 Se at 2.75 Å. The sheet bends by 0.2 Å across the cell."}]}, {"charge": -2, "method": "HSE06", "net_spin_μB": 0, "structure": "One Sn lies 0.76 Å outwards from a site of Se, with 3 Ga at 2.64 Å. The sheet bends by 0.2 Å across the cell.", "Bader_charges_e": ["Sn +0.02"], "one_electron_levels_in_the_gap_eV": {"HSE06": ["0.04: filled, 61% on Se, 36% on Ga", "0.17 (×2): filled, 65% on Se, 35% on Ga", "1.01 (×3): filled, 43% on Ga, 29% on Se, 28% on Sn"], "r²SCAN+rVV10 with spin–orbit coupling": ["0.05 (×2): filled", "0.18 (×4): filled", "0.85 (×2): filled", "1.00 (×2): filled", "1.05 (×2): filled"]}, "charge_correction_eV": 2.96, "nearest_atoms": ["Sn 0.00 0.00 3.31", "Ga 0.00 -1.97 1.55", "Ga -1.71 0.98 1.55", "Ga 1.70 0.98 1.55", "Se 1.93 3.36 2.47", "Se 1.95 -3.35 2.47", "Se -1.95 -3.35 2.47", "Se -3.87 -0.01 2.47", "Se -1.93 3.36 2.47", "Se 3.87 -0.01 2.47", "Ga 0.00 -2.16 -0.95", "Ga -1.87 1.08 -0.95", "Ga 1.87 1.08 -0.95"]}], "lowest_neutral_shapes_of_the_search": [{"method": "r²SCAN+rVV10, roughly, in the small cell", "above_the_lowest_eV": 0.0, "net_spin_μB": 0, "structure": "One Sn lies 1.13 Å inwards from a site of Se, with 3 Ga at 2.55 Å and 1 Se at 2.82 Å."}, {"method": "r²SCAN+rVV10, roughly, in the small cell", "above_the_lowest_eV": 0.04, "net_spin_μB": 0, "structure": "One Sn lies 0.48 Å inwards from a site of Se, with 3 Ga at 2.52 Å."}, {"method": "r²SCAN+rVV10, roughly, in the small cell", "above_the_lowest_eV": 0.33, "net_spin_μB": 0, "structure": "One Sn lies 0.80 Å outwards and 0.23 Å sideways from a site of Se, with 3 Ga at 2.70, 2.75 and 3.00 Å. Around a taken site of Se, Ga–Ga has closed from 3.75 to 3.21 Å."}, {"method": "r²SCAN+rVV10, roughly, in the small cell", "above_the_lowest_eV": 0.33, "net_spin_μB": 2, "structure": "One Sn lies 0.22 Å outwards from a site of Se, with 3 Ga at 2.60 (×2) and 2.74 Å."}], "run_times": ["r²SCAN+rVV10 single point in our DFT code (48 atoms): 17 s on 4 vCPUs (AMD EPYC).", "r²SCAN+rVV10 rough relaxations of the search, up to eight in turn, in our DFT code, 20 runs (48 atoms): 90 to 1,053 s each on 4 vCPUs (AMD EPYC 9755).", "relaxations with a learned potential, and not DFT (48 atoms): 6 s on one shared H100.", "r²SCAN+rVV10 single point in our DFT code, 7 runs (144 atoms): 64 to 333 s each on 16 vCPUs (AMD EPYC, AMD EPYC 9755).", "r²SCAN+rVV10 relaxation in our DFT code, 14 runs (144 atoms): 179 to 794 s each on 16 vCPUs (AMD EPYC 9755, Intel Xeon 6975P-C).", "HSE06 single point in our DFT code (144 atoms): 14 s on one H200.", "HSE06 relaxation in our DFT code, 20 runs (144 atoms): 16 to 57 s each on one H100.", "HSE06 search for a lower electronic state in our DFT code, 6 runs (144 atoms): 43 to 57 s each on one H100.", "r²SCAN+rVV10 search for a lower electronic state in our DFT code, 7 runs (144 atoms): 453 to 845 s each on 16 vCPUs (AMD EPYC 9755).", "screened hybrid single point in our DFT code (144 atoms): 48 s on one H200.", "screened hybrid single point with a search for a lower electronic state in our DFT code, 5 runs (144 atoms): 63 to 159 s each on one H100.", "rev-vdW-DF2 single point in our DFT code (144 atoms): 47 s on 16 vCPUs (AMD EPYC).", "rev-vdW-DF2 relaxation with a search for a lower electronic state in our DFT code, 5 runs (144 atoms): 209 to 549 s each on 16 vCPUs (AMD EPYC 9755, Intel Xeon 6975P-C).", "r²SCAN+rVV10 spin–orbit single point in our DFT code (144 atoms): 16 s on one H200.", "r²SCAN+rVV10 spin–orbit single point with a search for a lower electronic state in our DFT code, 5 runs (144 atoms): 17 to 75 s each on one H100."]}